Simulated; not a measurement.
{"formula": "C30H30ClNO6S", "space_group": "P1", "property": "spin–orbit splittings at the band edges", "method": {"name": "r²SCAN with spin–orbit coupling", "program": "dft", "known_error": "In our tests on 11 semiconductors with no atom heavier than tellurium, r²SCAN's split-off energies were typically 5% under the measured ones (in Carrier and Wei, arXiv:cond-mat/0403409), while its gaps are usually too narrow, and its spin splittings have had only one test against measurement (Sakano et al., arXiv:1205.3005)."}, "notes": ["The bands, and so the gap, were made self-consistent with spin–orbit coupling, with no atom moved.", "Coordinates of k are in the reciprocal axes of the conventional cell.", "The remaining notes are on the crystal's structure and ground state.", "In a crystal of molecules, the gap in r²SCAN+rVV10 was typically 35 to 45% narrower than by G₀W₀ in our tests."], "structure": {"cell": {"a": 7.988, "b": 9.189, "c": 10.115, "alpha": 68.39, "beta": 78.24, "gamma": 84.27}, "sites": [["C", "1a", 0, 0, 0], ["C", "1a", 0.0043, 0.8447, 0.5839], ["C", "1a", 0.035, 0.4766, 0.8915], ["C", "1a", 0.1201, 0.4747, 1.0122], ["C", "1a", 0.1328, 0.8341, 0.2506], ["C", "1a", 0.1396, 0.1402, 0.3772], ["C", "1a", 0.1599, 0.0347, 0.0154], ["C", "1a", 0.2281, 0.9513, 0.138], ["C", "1a", 0.237, 0.2805, 0.3685], ["C", "1a", 0.2564, -0.0003, 0.4454], ["C", "1a", 0.32, 0.2129, 0.5003], ["C", "1a", 0.3251, 0.0506, 0.549], ["C", "1a", 0.3876, 0.2906, 0.5713], ["C", "1a", 0.3945, 0.9605, 0.6701], ["C", "1a", 0.4582, 0.2031, 0.6925], ["C", "1a", 0.46, 0.0374, 0.7432], ["C", "1a", 0.503, 0.8001, 0.9341], ["C", "1a", 0.5205, 0.4329, 0.7254], ["C", "1a", 0.6349, 0.429, 0.1859], ["C", "1a", 0.6721, 0.2746, 0.1965], ["C", "1a", 0.6974, 0.4846, 0.2763], ["C", "1a", 0.7709, 0.1761, 0.2931], ["C", "1a", 0.7983, 0.3879, 0.3729], ["C", "1a", 0.8368, 0.234, 0.3811], ["C", "1a", 0.9039, 0.9736, 0.566], ["C", "1a", 0.9066, 0.8824, 0.1145], ["C", "1a", 0.9353, 0.0852, 0.862], ["C", "1a", 0.9451, 0.6957, 0.7021], ["C", "1a", 0.9618, 0.135, 0.4742], ["C", "1a", 0.9706, 0.8006, 0.2404], ["H", "1a", 0.0863, 0.3838, 0.8499], ["H", "1a", 0.0362, 0.0874, 0.7703], ["H", "1a", 0.071, 0.5711, 0.0491], ["H", "1a", 0.0922, 0.3652, 0.1033], ["H", "1a", 0.123, 0.1439, 0.2717], ["H", "1a", 0.1537, 0.3825, 0.3678], ["H", "1a", 0.2587, 0.4829, 0.9783], ["H", "1a", 0.2349, 0.1252, 0.9279], ["H", "1a", 0.3332, 0.3171, 0.2695], ["H", "1a", 0.3552, 0.9754, 0.145], ["H", "1a", 0.3633, -0.0101, 0.3617], ["H", "1a", 0.3837, 0.417, 0.5334], ["H", "1a", 0.3961, 0.8339, 0.7064], ["H", "1a", 0.3679, 0.7724, 0.9538], ["H", "1a", 0.3894, 0.4809, 0.7251], ["H", "1a", 0.5564, 0.5023, 0.1098], ["H", "1a", 0.5448, 0.7678, 1.0374], ["H", "1a", 0.5804, 0.7365, 0.8695], ["H", "1a", 0.5782, 0.4608, 0.8012], ["H", "1a", 0.5958, 0.4839, 0.6169], ["H", "1a", 0.6635, 0.6027, 0.2731], ["H", "1a", 0.7989, 0.0564, 0.2983], ["H", "1a", 0.7777, 0.9617, 0.6331], ["H", "1a", 0.7818, 0.8552, 0.1046], ["H", "1a", 0.8482, 0.4318, 0.4429], ["H", "1a", 0.8994, 0.2067, 0.8504], ["H", "1a", 0.8968, 0.4659, 0.9246], ["H", "1a", 0.8222, 0.0317, 0.8568], ["H", "1a", 0.8977, 0.7101, 0.3293], ["H", "1a", 0.9715, 0.1918, 0.5507], ["O", "1a", 0.0722, 0.623, 0.7722], ["O", "1a", 0.1183, 0.5945, 0.4899], ["O", "1a", 0.3991, 0.7228, 0.3708], ["O", "1a", 0.5236, 0.2662, 0.7725], ["O", "1a", 0.5259, 0.9644, 0.8661], ["O", "1a", 0.7987, 0.6533, 0.7352], ["N", "1a", 0.1746, 0.8472, 0.5093], ["S", "1a", 0.2159, 0.733, 0.4092], ["Cl", "1a", 0.5917, 0.2053, 0.0837]], "relaxed_in": "r²SCAN+rVV10", "starting_structure": "a measured one from the Crystallography Open Database"}, "values": {"r²SCAN_gap_without_the_coupling_eV": 2.84, "r²SCAN_gap_with_the_coupling_eV": 2.84, "valence_top_at": "zone-boundary point k = (0.5, 0, 0)", "conduction_bottom_at": "near k = (−0.19, 0.33, 0.44)", "valence_spin_splitting_meV": 0, "valence_spin_splitting_coefficient_α_eV_Å": "under 0.05", "conduction_spin_splitting_meV": 0}, "ground_state": {"method": "r²SCAN+rVV10", "program": "dft", "energy_above_hull_meV_per_atom": 230, "magnetic_order": "none"}, "notes_on_the_results": {"notes": ["Without the coupling, neither edge is a threefold level that lies clear of the other bands, so no split-off energy is given.", "Spins at the valence edge: the band's two branches lie within 1 meV of each other. Near the zone-boundary point k = (0.5, 0, 0) they have no splitting that is linear in k, or one with a coefficient under 0.05 eV Å.", "Spins at the conduction edge: the band's two branches lie within 1 meV of each other. The edge lies 0.180 Å⁻¹ from the zone-boundary point k = (0, 0.5, 0.5), where time reversal makes them meet, and 1.8 meV lower than the band there. That is more than the splitting, so the edge has been moved by something else, and no linear coefficient describes it.", "The remaining notes are on the crystal's structure and ground state.", "Its volume ends 5% smaller than in the measured structure from which it began. The calculation leaves out thermal and zero-point expansion."]}, "run_times": {"this_property": ["r²SCAN single point, 2 runs (69 atoms): 14 s (18 k-points) and 59 s (60 k-points) on 16 vCPUs (Intel Xeon).", "r²SCAN single point with band energies, 2 runs (69 atoms, 18 k-points): 47 s (bands at 31 k-points) and 1.9 min (bands at 78 k-points) on 16 vCPUs (Intel Xeon).", "r²SCAN+SOC single point with band energies (69 atoms, 18 k-points, with a search for the band edges over many further k-points): 4.8 min on 16 vCPUs (Intel Xeon).", "Together these used 2.3 vCPU-hours."]}}